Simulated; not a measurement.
{"formula": "Ta4Rh3Pd9", "space_group": "P-6m2", "property": "relaxed structure and formation energy", "method": {"name": "r²SCAN", "program": "dft", "known_error": "On alloys and other crystals with few anions or none in our tests, it missed measured formation enthalpies by 0.05 eV per atom and volumes by 1.5% on average. Its competing phases and elements may have used any of our builds. Put on one zero, their energies agreed within 0.13 meV per atom in nine of ten, but about one magnetic run in fifty ended in another state."}, "notes": ["A learned potential took the relaxation's first steps, and DFT finished it. No distortion of lower symmetry was looked for, except any that an order of spins or orbitals brings, so the crystal may be unstable against one.", "The values with spin–orbit coupling rest on a further run, with no atom moved. All the others leave it out.", "The hull is built from a list of measured and predicted phases of these elements, in the same method. Most of those were relaxed by a learned potential and then loosely by DFT, which in a few left the potential's cell as it was.", "In our tests the cohesive energies of 22 transition metals missed by 0.4 eV per atom on average, and a compound carries its elements' errors in proportion.", "The states at the Fermi level are averaged over about 0.1 eV.", "A label such as Ta1 counts that element's sites, in the structure's order.", "The formation energy is relative to bcc Ta, fcc Rh and fcc Pd (ferromagnetic in r²SCAN, unlike the real metal; the moments lower that metal by about 10 meV per Pd atom).", "Our list of phases has no other structure of this formula, so none was compared.", "The relaxed crystal is itself among the listed phases, one from the Materials Project."], "structure": {"cell": {"a": 5.535, "c": 9.075}, "sites": [["Ta", "1a", 0, 0, 0], ["Ta", "1d", "1/3", "2/3", 0.5], ["Ta", "2i", "2/3", "1/3", 0.2308], ["Rh", "3j", 0.4986, 0.5014, 0], ["Pd", "3k", 0.8322, 0.1678, 0.5], ["Pd", "6n", 0.1675, 0.8325, 0.2504]], "relaxed_in": "r²SCAN", "before_relaxation": {"source": "a calculated one from the Materials Project", "space_group": "P-6m2", "cell": {"a": 5.586, "c": 9.16}, "sites": [["Ta", "1a", 0, 0, 0], ["Ta", "1d", "1/3", "2/3", 0.5], ["Ta", "2i", "2/3", "1/3", 0.2326], ["Rh", "3j", 0.4993, 0.5007, 0], ["Pd", "3k", 0.8323, 0.1677, 0.5], ["Pd", "6n", 0.1678, 0.8322, 0.249]]}}, "values": {"formation_energy_eV_per_atom": -0.505, "energy_above_hull_meV_per_atom": 18, "cohesive_energy_eV_per_atom": 5.82, "band_gap_eV": 0.0, "states_at_fermi_level_per_eV_per_atom": 0.27, "unenhanced_sommerfeld_coefficient_mJ_per_K2_per_mol_of_atoms": 0.64, "density_g_per_cm3": 13.73, "volume_Å3_per_atom": 15.05, "magnetic_order": "none", "formation_energy_with_spin_orbit_eV_per_atom": -0.507, "band_gap_with_spin_orbit_eV": 0.0, "states_at_fermi_level_with_spin_orbit_per_eV_per_atom": 0.28, "dimensions_of_bonding": 3, "is_polar": false, "nearest_neighbours_Å": {"Ta–Rh": 2.64, "Pd–Pd": 2.75, "Ta–Pd": 2.77}, "neighbours": {"Ta1": "6 Rh at 2.77 Å and 6 Pd at 2.78 Å [anticuboctahedron]", "Ta2": "12 Pd at 2.77 Å [anticuboctahedron]", "Ta3": "3 Rh at 2.64 Å and 9 Pd (6 at 2.77 and 3 at 2.91 Å) [cuboctahedron]", "Rh": "4 Ta (2 at 2.64 and 2 at 2.77 Å), 4 Rh (2 at 2.74 and 2 at 2.79 Å) and 4 Pd at 2.77 Å [anticuboctahedron]", "Pd1": "8 Pd (2 at 2.75, 4 at 2.78 and 2 at 2.79 Å) and 4 Ta (2 at 2.77 and 2 at 2.91 Å) [anticuboctahedron]", "Pd2": "6 Pd (2 at 2.75 and 4 at 2.78 Å), 4 Ta (3 at 2.77 and 1 at 2.78 Å) and 2 Rh at 2.77 Å [cuboctahedron]"}, "shortest_distances_of_other_pairs_Å": {"Ta–Ta": 3.82}, "lowest_mixture_of_other_formulas": [{"formula": "TaPd3", "space_group": "I4/mmm", "share_of_atoms": 0.75, "formation_energy_eV_per_atom": -0.481, "structure_is_from": "the Materials Project"}, {"formula": "TaRh3", "space_group": "Pm-3m", "share_of_atoms": 0.25, "formation_energy_eV_per_atom": -0.649, "structure_is_from": "the Materials Project"}], "energy_above_that_mixture_meV_per_atom": 18}, "notes_on_the_results": {"notes": ["No lower state came from starting with parallel or opposed spins."]}, "run_times": {"relaxation_and_ground_state": ["The learned potential PET-MAD, first guess at the structure, which DFT may not use (16 atoms): 16 s on 4 vCPUs (AMD EPYC).", "r²SCAN single point, 8 runs (16 atoms): from 12 s (196 k-points, light settings) to 26 s (486 k-points) on 4 vCPUs (AMD EPYC), summing to 2.5 min.", "r²SCAN single point, 3 runs (32 atoms, spin-polarised, light settings): from 48 s (98 k-points) to 88 s (96 k-points) on 16 vCPUs (Intel Xeon), summing to 3.6 min.", "r²SCAN relaxation (16 atoms, 196 k-points, 5 steps): 9 s on 16 vCPUs (AMD EPYC).", "r²SCAN single point with band energies (16 atoms, 245 k-points, bands at 95 k-points): 14 s on 16 vCPUs (AMD EPYC).", "r²SCAN single point with density of states (16 atoms, 108 k-points, 864-point k-mesh for the density of states): 26 s on 16 vCPUs (Intel Xeon).", "r²SCAN+SOC single point with density of states (16 atoms, 108 k-points, 864-point k-mesh for the density of states): 85 s on 16 vCPUs (Intel Xeon).", "Together these used 1.7 vCPU-hours."]}}